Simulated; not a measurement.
{"formula": "Pt2Si", "space_group": "P-62m", "property": "surface energy and work function", "of": {"face": "(0 0 0 1)", "terminations": ["Pt3Si2, with Pt3Si at 1.81 Å beneath it as cut", "Pt3Si, with Pt3Si2 at 1.80 Å beneath it as cut"]}, "method": {"name": "r²SCAN on a slab", "program": "dft", "known_error": "In our r²SCAN tests, work functions were 0.2 eV too low on average and up to 0.7 (37 faces of 16 crystals), and five elements' mean surface energies within 21% of measurement; compounds' are untested."}, "notes": ["The surface stress is rough: in our test on one face of a metal, it went from 0.8 to 1.9 N/m with the mesh and the thickness.", "The cut breaks 24.8 Pt–Pt (2.85 to 2.86 Å) and 24.8 Pt–Si (2.54 to 2.71 Å) bonds per nm², for the two new faces together.", "The slab's two sides differ, so its energy and stress are their means, and any pair of numbers is in the order of the terminations.", "The slab is bare and stoichiometric. A learned potential (PET-OMat) chose its cut and starting positions, from which r²SCAN relaxed it, with its middle held. A reconstruction may have been missed, and no other thickness was tried.", "The values leave out spin–orbit coupling.", "The remaining notes are on the crystal's structure and ground state.", "A real form can lie above another if it is made at high pressure or temperature. DFT can also misrank two forms, as r²SCAN puts rutile above anatase, and hcp Co above bcc."], "caution": "Some of these results are doubtful; see the notes after them.", "values": {"mean_surface_energy_J_per_m2": 1.65, "work_function_eV": [5.05, 5.18], "mean_tensile_surface_stress_averaged_over_directions_N_per_m": 2.3, "outer_atoms_move_out_from_slab_middle_A": [{"Pt": -0.06, "Si": -0.19}, {"Pt": -0.09, "Si": -0.1}]}, "measured": ["Measured on Pt2Si (I4/mmm): work function 5.6 eV (approximate mid-value of reported values).", "Measured on SiPt2 (I4/mmm): work function 5.17 eV (photoemission in ultrahigh vacuum).", "Measured on Pt2Si (I4/mmm): work function 5.6 eV."], "structure": {"cell": {"a": 6.473, "c": 3.612}, "sites": [["Pt", "3f", 0.3814, 0, 0], ["Pt", "3g", 0.7238, 0, 0.5], ["Si", "1a", 0, 0, 0], ["Si", "2d", "1/3", "2/3", 0.5]], "relaxed_in": "r²SCAN", "starting_structure": "a calculated one from the Materials Project", "slab": {"atoms": 54, "thickness_A": 10.8, "surface_cell": {"a": 6.47, "b": 11.21, "gamma": 90.0}}}, "ground_state": {"method": "r²SCAN", "program": "dft", "energy_above_hull_meV_per_atom": 122, "magnetic_order": "none"}, "notes_on_the_results": {"notes": ["Relaxing moves Si atoms by up to 1.2 Å, so the values are of a face that has rearranged, and may no longer end as it was cut.", "The remaining notes are on the crystal's structure and ground state.", "The crystal lies 122 meV per atom above another structure of this formula, a measured one (COD 1539010) in space group I4/mmm."]}, "run_times": {"this_property": ["The learned potential PET-OMat, first guess at the structure, which DFT may not use (9 atoms): 7 s on 4 vCPUs (Intel Xeon).", "The learned potential PET-OMat, screening and relaxations of candidate slabs, 3 runs (at most 112 atoms): from 1.7 min (1 face) to 6.5 min (12 faces) on 16 vCPUs, summing to 9.9 min.", "r²SCAN relaxation in a fixed cell, 3 runs (cell with vacuum): from 46 s (45 atoms, 25 k-points, 6 steps) to 2.1 min (54 atoms, 24 k-points, 5 steps) on 16 vCPUs (AMD EPYC), summing to 3.8 min.", "r²SCAN single point, 3 runs: from 72 s (9 atoms, 1,620 k-points) to 6.5 min (9 atoms, 1,728 k-points) on 4 vCPUs, summing to 12 min.", "r²SCAN single point, 3 runs: from 40 s (18 atoms, 810 k-points) to 2.2 min (54 atoms, 45 k-points, cell with vacuum) on 16 vCPUs (AMD EPYC), summing to 4.0 min.", "Together these used 5.5 vCPU-hours.", "These runs were for 3 cuts of its faces together."]}}